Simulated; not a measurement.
{"formula": "KInVCl6", "space_group": "P-31c", "property": "refractive index and optical absorption", "method": {"name": "r²SCAN+U+rVV10 by independent particles, moved to HSE06's gap, without excitons, local fields, phonons or spin–orbit coupling", "program": "dft", "known_error": "We have no test on magnets, and in our tests on 54 other crystals with direct gaps over 1.2 eV, it missed the refractive index measured below the gap by 3% on average."}, "notes": ["In a magnet one shift for all transitions is crude, and those within an ion's own shell, which colour many such crystals, are missing.", "Spin–orbit coupling, which is left out, may change the gap and this spectrum.", "The onsets share the error of HSE06's gap. In our tests on 44 magnetic insulators of 3d metals, HSE06 missed the measured gap, mostly an edge of absorption, by 0.7 eV on average, and was usually too wide.", "The remaining notes are on the crystal's structure and ground state.", "In our tests on five chlorides and bromides, the gap in r²SCAN with a U was up to 1.5 eV too narrow.", "r²SCAN+U+rVV10 can choose the wrong magnetic order, or give one to a crystal that really has none."], "caution": "Some of these results are doubtful; see the notes after them.", "values": {"refractive_index_at_long_wavelengths": 1.75, "electronic_permittivity": 3.05, "refractive_index_at_589_nm": 1.79, "refractive_index_at_589_nm_by_polarisation": {"across c": 1.81, "along c": 1.74}, "birefringence_at_long_wavelengths": 0.054, "birefringence_at_589_nm": 0.079, "abbe_number": 19, "onset_of_direct_absorption_at_1_per_μm_eV": 3.15, "onset_above_band_gap_eV": 0.18, "onset_of_direct_absorption_at_10_per_μm_eV": 3.28, "direct_absorption_at_589_nm_per_μm": 0, "efficiency_of_an_ideal_solar_cell_0.5_μm_thick_by_direct_absorption_percent": 2.2}, "structure": {"cell": {"a": 6.502, "c": 13.467}, "sites": [["K", "2b", 0, 0, 0], ["In", "2c", "1/3", "2/3", 0.25], ["V", "2d", "2/3", "1/3", 0.25], ["Cl", "12i", 0.0047, 0.3689, 0.6442]], "relaxed_in": "r²SCAN+U+rVV10 (U = 1 eV on V)", "starting_structure": "a calculated one from the Alexandria database"}, "ground_state": {"method": "r²SCAN+U+rVV10", "program": "dft", "energy_above_hull_meV_per_atom": 0, "magnetic_order": "antiferromagnetic"}, "notes_on_the_results": {"notes": ["Every transition is moved up by 0.76 eV, which makes the least direct gap 2.99 eV, as in HSE06. The band gap in HSE06 is 2.97 eV, and without phonons nothing is absorbed between the two.", "The transition across r²SCAN+U+rVV10's least direct gap is weak: its Kane energy 2|p|²/m is 0.01 eV, as a mean over polarisations (0.02 across c and 0.00 along c). That is summed over the 2 transitions within about 0.03 eV of the lowest. The first transition at that point whose mean Kane energy is 1 eV or more lies 2.59 eV higher.", "Some polarisation reaches 1 per μm at 3.13 eV, and each has done so by 4.38 eV. But they don't all reach it at once until 5.49 eV. By axis, it is first reached at 3.13 eV across c and 4.37 eV along c.", "Up to 10 eV, the mean ε₂, smoothed by 0.1 eV, has peaks of 1.5 at 3.3 eV, 1.6 at 6.8 eV, 5.1 at 8.0 eV and 4.2 at 9.4 eV.", "Sunlight (AM1.5G) offers 2.0 mA/cm² above the band gap of 2.97 eV, of which a film 500 nm thick on a mirror, with no reflection at its front, absorbs 0.9. With only the radiative loss of a perfect absorber with that gap, a film's efficiency would be 2.2%.", "The order of its spins splits polarisations that the given structure makes alike, so the spread of the onsets is unsure, and the birefringence may owe something to that order."]}, "run_times": {"this_property": ["HSE06 single point with band energies (36 atoms, 6 k-points, bands at 6 k-points, spin-polarised): 2.6 min on 32 vCPUs (Intel Xeon).", "r²SCAN+U+rVV10 single point with independent-particle optics (36 atoms, 54 k-points, 349 bands, k·p interpolation between the k-points, spin-polarised): 8.8 min on 16 vCPUs (Intel Xeon).", "r²SCAN+U+rVV10 single point with independent-particle optics (36 atoms, 54 k-points, 1 k-point for the optics, 85 empty bands, spin-polarised): 3.8 min on 16 vCPUs (Intel Xeon).", "Together these used 4.7 vCPU-hours."]}}